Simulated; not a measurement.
{"formula": "Sr3Fe2O4Cl2", "space_group": "I4/mmm", "property": "relaxed structure and formation energy", "method": {"name": "r²SCAN+U (U = 2.5 eV on Fe)", "program": "dft", "known_error": "On oxides and halides with a U in our tests, it missed measured formation enthalpies by 0.03 eV per atom and volumes by 1% on average. Its competing phases and elements may have used any of our builds. Put on one zero, their energies agreed within 0.13 meV per atom in nine of ten, but about one magnetic run in fifty ended in another state."}, "notes": ["A learned potential took the relaxation's first steps, and DFT finished it. No distortion of lower symmetry was looked for, except any that an order of spins or orbitals brings, so the crystal may be unstable against one.", "The hull is built from a list of measured and predicted phases of these elements, in the same method. Most of those were relaxed by a learned potential and then loosely by DFT, which in a few left the potential's cell as it was.", "The energies of the metals with a U, and of O₂, F₂ and Cl₂, each have a shift that is fitted to measured formation enthalpies.", "A label such as Sr1 counts that element's sites, in the structure's order.", "The formation energy is relative to fcc Sr (ferromagnetic in r²SCAN, unlike the real metal; the moments lower that metal by about 8 meV per Sr atom), Fe's fitted energy, O₂'s fitted energy and Cl₂'s fitted energy.", "Our list of phases has no other structure of this formula, so none was compared.", "Its gap is called direct or indirect in the zone of the magnetic cell, which is twice as large as the crystal's primitive cell and folds its bands.", "In our tests on oxides, the gap in r²SCAN with a U missed measured ones by 0.5 eV on average, and was about as often too wide as too narrow.", "r²SCAN+U can choose the wrong magnetic order, or give one to a crystal that really has none."], "caution": "Some of these results are doubtful; see the notes after them.", "values": {"formation_energy_eV_per_atom": -2.47, "energy_above_hull_meV_per_atom": 41, "band_gap_eV": 2.82, "gap_is_direct": false, "least_direct_gap_eV": 3.02, "density_g_per_cm3": 4.62, "volume_Å3_per_atom": 16.66, "magnetic_order": "antiferromagnetic", "kind_of_order_is_decided_in_this_method": true, "net_moment_μB_per_formula_unit": 0.0, "dimensions_of_bonding": 3, "is_polar": false, "nearest_neighbours_Å": {"Fe–O": 2.01, "Sr–O": 2.62, "Fe–Cl": 2.97}, "neighbours": {"Sr1": "8 O at 2.67 Å [distorted SrO₈ cube]", "Sr2": "4 O at 2.62 Å and 5 Cl (4 at 3.09 and 1 at 3.26 Å)", "Fe": "4 O at 2.01 Å and 1 Cl at 2.97 Å [FeO₄Cl square pyramid]", "O": "2 Fe at 2.01 Å (175° apart) and 4 Sr (2 at 2.62 and 2 at 2.67 Å)", "Cl": "1 Fe at 2.97 Å and 5 Sr (4 at 3.09 and 1 at 3.26 Å)"}, "shortest_distances_of_other_pairs_Å": {"Sr–Fe": 3.3, "Fe–Fe": 3.33, "Sr–Sr": 3.43}, "lowest_mixture_of_other_formulas": [{"formula": "Sr2FeO3Cl", "space_group": "P4/nmm", "share_of_atoms": 0.707, "formation_energy_eV_per_atom": -2.653, "structure_is_from": "the Materials Project"}, {"formula": "Sr3Fe2O5Cl2", "space_group": "I4/mmm", "share_of_atoms": 0.121, "formation_energy_eV_per_atom": -2.555, "structure_is_from": "the Materials Project"}, {"formula": "Sr4OCl6", "space_group": "P6_3mc", "share_of_atoms": 0.111, "formation_energy_eV_per_atom": -2.928, "structure_is_from": "the Materials Project"}, {"formula": "Fe", "share_of_atoms": 0.061}], "energy_above_that_mixture_meV_per_atom": 41}, "structure": {"cell": {"a": 4.023, "c": 22.652}, "sites": [["Sr", "2a", 0, 0, 0], ["Sr", "4e", 0, 0, 0.1516], ["Fe", "4e", 0, 0, 0.4265], ["O", "8g", 0, 0.5, 0.0774], ["Cl", "4e", 0, 0, 0.2955]], "relaxed_in": "r²SCAN+U (U = 2.5 eV on Fe)", "before_relaxation": {"source": "a calculated one from the Materials Project", "space_group": "I4/mmm", "cell": {"a": 4.079, "c": 22.749}, "sites": [["Sr", "2a", 0, 0, 0], ["Sr", "4e", 0, 0, 0.1518], ["Fe", "4e", 0, 0, 0.4246], ["O", "8g", 0, 0.5, 0.0776], ["Cl", "4e", 0, 0, 0.2952]]}}, "measured": ["The measured Néel temperature is 378 K (quoted by May et al., Physical Review Materials, 2025)."], "notes_on_the_results": {"notes": ["Through its 8 O, Sr1 shares faces with 2 Sr, edges with 4 Sr and 8 Fe, and corners with 8 Sr. Through its 4 O and 5 Cl, Sr2 shares faces with 5 Sr and 4 Fe, edges with 4 Sr, and corners with 8 Sr and 1 Fe. Through its 4 O and 1 Cl, Fe shares faces with 4 Sr, edges with 4 Sr, and corners with 1 Sr and 4 Fe (Fe–O–Fe 175°).", "The relaxed crystal is itself among the listed phases, one from the Materials Project, and the Materials Project or the COD lists a sample in its space group.", "The lowest calculated mixture of competing phases rests on the fitted energy of Fe, with which that metal's compounds are usually off by 0.1 eV for each of its atoms, and seldom by over 0.3. Alloys and other metal-rich compounds of Fe are left out in r²SCAN+U, and one of them might lower the mixture.", "Occupations of the d shells' natural orbitals, out of 1 for each spin, with U = 2.5 eV on Fe: Fe, majority 1.00 × 3, 0.99, 0.97 and minority 0.86, 0.22, 0.08, 0.05 × 2.", "The electrons with a U may settle in several states, and this is the lowest that a search found in this cell."]}, "run_times": {"relaxation_and_ground_state": ["r²SCAN+U single point, 13 runs: from 10 s (11 atoms, 49 k-points, spin-polarised) to 22 s (11 atoms, 200 k-points, spin-polarised) on 4 vCPUs (AMD EPYC), summing to 3.6 min.", "r²SCAN+U single point, 5 runs (22 atoms, spin-polarised): from 13 s (64 k-points, light settings) to 23 s (100 k-points) on 16 vCPUs (AMD EPYC), summing to 78 s.", "r²SCAN+U search for the lowest filling of the orbitals, 2 runs (spin-polarised, light settings): 16 s (22 atoms, 9 k-points) and 2.1 min (11 atoms, 25 k-points) on 4 vCPUs (AMD EPYC).", "r²SCAN+U relaxation (11 atoms, 49 k-points, spin-polarised, 6 steps): 21 s on 4 vCPUs (AMD EPYC).", "r²SCAN+U relaxation, 2 runs (spin-polarised): 10 s (11 atoms, 100 k-points, 2 steps) and 17 s (22 atoms, 32 k-points, 6 steps) on 16 vCPUs (AMD EPYC).", "r²SCAN+U single point (11 atoms, 49 k-points, spin-polarised): 20 s on 4 vCPUs (AMD EPYC).", "r²SCAN+U single point with band energies, 3 runs (22 atoms, 100 k-points, spin-polarised): from 20 s (bands at 17 k-points) to 34 s (bands at 63 k-points) on 16 vCPUs (AMD EPYC), summing to 79 s.", "Together these used 75 vCPU-minutes."]}}